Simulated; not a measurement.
{"series": "AlN with n In on cation sites, in a cell of 48 formula units, stress-free", "what_changes": "the number n", "about": "These values are gathered from the members' own records, and the series may have further members that aren't given here. A pair of members is compared in the methods that have both. The methods disagree on it if two put it in opposite orders, each by more than any stated margin, and it's otherwise too close to tell if one is within that margin. Signs are counted likewise. A percentage is null where the mean size is within the margin. Agreement between methods doesn't show that they're right.", "quantities": [{"quantity": "the rock salt phase's energy over the wurtzite phase's, in meV per formula unit", "methods_and_checks": ["DFT, from structures that the learned potential PET-MAD proposed. Each semilocal functional has its own relaxations, and any other method is a single point on those of r²SCAN+rVV10. Rock salt's cations are always quasi-random. The nearest checks against measurements follow, for r²SCAN+rVV10. The dopant's share past which rock salt is lower than wurtzite, against where it first appears in films: 33% off on 4 values (mark 25%). This missed our marks. It's 49% against 35 to 40% in AlScN, 37% against 58% in ZnMgO, and 19% against 30% in AlCrN."], "members": [{"member": "n = 0 (Al48N48)", "r²SCAN+rVV10": 300.9, "r²SCAN": 342.2, "PBEsol": 208.7, "LDA": 194.0, "HSE06": 290.4, "RPA@r²SCAN": 313.4}, {"member": "n = 2 (Al46In2N48)", "r²SCAN+rVV10": 356.7, "r²SCAN": 398.8, "PBEsol": 266.5, "LDA": 255.2, "HSE06": 350.6}, {"member": "n = 4 (Al44In4N48)", "r²SCAN+rVV10": 396.5, "r²SCAN": 439.3, "PBEsol": 309.5, "LDA": 300.9, "HSE06": 395.3}, {"member": "n = 8 (Al40In8N48)", "r²SCAN+rVV10": 469.4, "r²SCAN": 513.6, "PBEsol": 388.9, "LDA": 385.2, "HSE06": 478.1}, {"member": "n = 12 (Al36In12N48)", "r²SCAN+rVV10": 515.6, "r²SCAN": 561.2, "PBEsol": 443.5, "LDA": 443.2, "HSE06": 534.6}, {"member": "n = 16 (Al32In16N48)", "r²SCAN+rVV10": 530.1, "r²SCAN": 576.3, "PBEsol": 469.3, "LDA": 471.5, "HSE06": 560.3}, {"member": "n = 20 (Al28In20N48)", "r²SCAN+rVV10": 537.2, "r²SCAN": 583.1, "PBEsol": 488.7, "LDA": 493.1, "HSE06": 578.9}, {"member": "n = 24 (Al24In24N48)", "r²SCAN+rVV10": 521.4, "r²SCAN": 569.3, "PBEsol": 485.5, "LDA": 490.8, "HSE06": 575.5}], "agreement": {"margin": 2.0, "all methods": {"on_each_member's_sign": {"agree": 8, "disagree": 0}, "on_each_pair's_order": {"agree": 27, "disagree": 1}}, "r²SCAN against r²SCAN+rVV10": {"on_each_member's_sign": {"agree": 8, "disagree": 0}, "on_each_pair's_order": {"agree": 28, "disagree": 0}, "mean_difference": 44.5, "mean_absolute_difference_as_percent_of_the_mean_size": 9.8, "mean_absolute_difference_in_changes_between_members_as_percent_of_their_mean_size": 2.6}, "PBEsol against r²SCAN+rVV10": {"on_each_member's_sign": {"agree": 8, "disagree": 0}, "on_each_pair's_order": {"agree": 27, "disagree": 1}, "mean_difference": -70.9, "mean_absolute_difference_as_percent_of_the_mean_size": 15.6, "mean_absolute_difference_in_changes_between_members_as_percent_of_their_mean_size": 23.4}, "LDA against r²SCAN+rVV10": {"on_each_member's_sign": {"agree": 8, "disagree": 0}, "on_each_pair's_order": {"agree": 27, "disagree": 1}, "mean_difference": -74.2, "mean_absolute_difference_as_percent_of_the_mean_size": 16.4, "mean_absolute_difference_in_changes_between_members_as_percent_of_their_mean_size": 32.1}, "HSE06 against r²SCAN+rVV10": {"on_each_member's_sign": {"agree": 8, "disagree": 0}, "on_each_pair's_order": {"agree": 27, "disagree": 1}, "mean_difference": 17.0, "mean_absolute_difference_as_percent_of_the_mean_size": 4.7, "mean_absolute_difference_in_changes_between_members_as_percent_of_their_mean_size": 27.0}}}, {"quantity": "the wurtzite phase's gap, in eV", "methods_and_checks": ["DFT, from structures that the learned potential PET-MAD proposed. Each semilocal functional has its own relaxations, and any other method is a single point on those of r²SCAN+rVV10. The gap counts a defect's level. The nearest checks against measurements follow. The HSE06 gap, against AlScN, AlBN, AlYN and ZnMgO films: 12% off on 13 values (mark 10%); the changes are 39% off; 7 of 8 go the right way. This missed our marks."], "members": [{"member": "n = 0 (Al48N48)", "r²SCAN+rVV10": 4.89, "r²SCAN": 4.9, "PBEsol": 4.11, "LDA": 4.42, "HSE06": 5.63, "G₀W₀@r²SCAN": 6.42}, {"member": "n = 2 (Al46In2N48)", "r²SCAN+rVV10": 4.42, "r²SCAN": 4.43, "PBEsol": 3.72, "LDA": 3.98, "HSE06": 5.19}, {"member": "n = 4 (Al44In4N48)", "r²SCAN+rVV10": 4.01, "r²SCAN": 4.02, "PBEsol": 3.36, "LDA": 3.6, "HSE06": 4.79}, {"member": "n = 8 (Al40In8N48)", "r²SCAN+rVV10": 3.42, "r²SCAN": 3.42, "PBEsol": 2.84, "LDA": 3.05, "HSE06": 4.2}, {"member": "n = 12 (Al36In12N48)", "r²SCAN+rVV10": 2.92, "r²SCAN": 2.93, "PBEsol": 2.4, "LDA": 2.59, "HSE06": 3.7}, {"member": "n = 16 (Al32In16N48)", "r²SCAN+rVV10": 2.45, "r²SCAN": 2.46, "PBEsol": 1.98, "LDA": 2.15, "HSE06": 3.23}, {"member": "n = 20 (Al28In20N48)", "r²SCAN+rVV10": 2.12, "r²SCAN": 2.13, "PBEsol": 1.66, "LDA": 1.82, "HSE06": 2.88}, {"member": "n = 24 (Al24In24N48)", "r²SCAN+rVV10": 1.7, "r²SCAN": 1.72, "PBEsol": 1.28, "LDA": 1.43, "HSE06": 2.46}], "agreement": {"margin": 0.03, "all methods": {"on_each_member's_sign": {"agree": 8, "disagree": 0}, "on_each_pair's_order": {"agree": 28, "disagree": 0}}, "r²SCAN against r²SCAN+rVV10": {"on_each_member's_sign": {"agree": 8, "disagree": 0}, "on_each_pair's_order": {"agree": 28, "disagree": 0}, "mean_difference": 0.01, "mean_absolute_difference_as_percent_of_the_mean_size": 0.3, "mean_absolute_difference_in_changes_between_members_as_percent_of_their_mean_size": 0.4}, "PBEsol against r²SCAN+rVV10": {"on_each_member's_sign": {"agree": 8, "disagree": 0}, "on_each_pair's_order": {"agree": 28, "disagree": 0}, "mean_difference": -0.572, "mean_absolute_difference_as_percent_of_the_mean_size": 17.7, "mean_absolute_difference_in_changes_between_members_as_percent_of_their_mean_size": 11.1}, "LDA against r²SCAN+rVV10": {"on_each_member's_sign": {"agree": 8, "disagree": 0}, "on_each_pair's_order": {"agree": 28, "disagree": 0}, "mean_difference": -0.361, "mean_absolute_difference_as_percent_of_the_mean_size": 11.1, "mean_absolute_difference_in_changes_between_members_as_percent_of_their_mean_size": 6.3}, "HSE06 against r²SCAN+rVV10": {"on_each_member's_sign": {"agree": 8, "disagree": 0}, "on_each_pair's_order": {"agree": 28, "disagree": 0}, "mean_difference": 0.769, "mean_absolute_difference_as_percent_of_the_mean_size": 23.7, "mean_absolute_difference_in_changes_between_members_as_percent_of_their_mean_size": 1.2}}}, {"quantity": "the barrier to uniform reversal by the layered hexagonal structure, in meV per formula unit", "methods_and_checks": ["DFT, from structures that the learned potential PET-MAD proposed. Each semilocal functional has its own relaxations, and any other method is a single point on those of r²SCAN+rVV10. A barrier is its top over the starting state, so it leaves out the larger climb from any lower structure on the way. Barriers have no measured values. The nearest checks against measurements follow, for r²SCAN+rVV10. The steepest slope of a uniform reversal's energy against its polarisation, in stress-free cells, against alloy films' coercive fields: 4.0 times as large on 9 values (mark 50%). This missed our marks. In clamped AlScN it's 6 times. Films switch by nuclei and moving walls. That slope's relative changes, against those of coercive fields: the changes are 39% off; 12 of 14 go the right way. This met our marks."], "members": [{"member": "n = 0 (Al48N48)", "r²SCAN+rVV10": 226.2, "r²SCAN": 234.8, "PBEsol": 194.5, "LDA": 194.1, "HSE06": 223.6, "RPA@r²SCAN": 243.0}, {"member": "n = 2 (Al46In2N48)", "r²SCAN+rVV10": 249.4, "r²SCAN": 258.4, "PBEsol": 217.0, "LDA": 217.3, "HSE06": 247.4}, {"member": "n = 4 (Al44In4N48)", "r²SCAN+rVV10": 266.4, "r²SCAN": 276.1, "PBEsol": 233.7, "LDA": 235.8, "HSE06": 265.7}, {"member": "n = 8 (Al40In8N48)", "r²SCAN+rVV10": 312.3, "r²SCAN": 321.8, "PBEsol": 279.3, "LDA": 283.1, "HSE06": 312.6}, {"member": "n = 12 (Al36In12N48)", "r²SCAN+rVV10": 331.3, "r²SCAN": 340.5, "PBEsol": 300.3, "LDA": 306.1, "HSE06": 333.4}, {"member": "n = 16 (Al32In16N48)", "r²SCAN+rVV10": 346.7, "r²SCAN": 355.7, "PBEsol": 317.4, "LDA": 324.9, "HSE06": 350.5}, {"member": "n = 20 (Al28In20N48)", "r²SCAN+rVV10": 347.3, "r²SCAN": 356.2, "PBEsol": 321.3, "LDA": 329.7, "HSE06": 353.3}, {"member": "n = 24 (Al24In24N48)", "r²SCAN+rVV10": 335.5, "r²SCAN": 344.9, "PBEsol": 313.9, "LDA": 322.7, "HSE06": 345.1}], "agreement": {"margin": 2.0, "all methods": {"on_each_member's_sign": {"agree": 8, "disagree": 0}, "on_each_pair's_order": {"agree": 27, "disagree": 0, "too_close_to_tell": 1}}, "r²SCAN against r²SCAN+rVV10": {"on_each_member's_sign": {"agree": 8, "disagree": 0}, "on_each_pair's_order": {"agree": 27, "disagree": 0, "too_close_to_tell": 1}, "mean_difference": 9.16, "mean_absolute_difference_as_percent_of_the_mean_size": 3.0, "mean_absolute_difference_in_changes_between_members_as_percent_of_their_mean_size": 0.8}, "PBEsol against r²SCAN+rVV10": {"on_each_member's_sign": {"agree": 8, "disagree": 0}, "on_each_pair's_order": {"agree": 27, "disagree": 0, "too_close_to_tell": 1}, "mean_difference": -29.7, "mean_absolute_difference_as_percent_of_the_mean_size": 9.8, "mean_absolute_difference_in_changes_between_members_as_percent_of_their_mean_size": 7.9}, "LDA against r²SCAN+rVV10": {"on_each_member's_sign": {"agree": 8, "disagree": 0}, "on_each_pair's_order": {"agree": 27, "disagree": 0, "too_close_to_tell": 1}, "mean_difference": -25.2, "mean_absolute_difference_as_percent_of_the_mean_size": 8.3, "mean_absolute_difference_in_changes_between_members_as_percent_of_their_mean_size": 15.3}, "HSE06 against r²SCAN+rVV10": {"on_each_member's_sign": {"agree": 8, "disagree": 0}, "on_each_pair's_order": {"agree": 27, "disagree": 0, "too_close_to_tell": 1}, "mean_difference": 2.06, "mean_absolute_difference_as_percent_of_the_mean_size": 1.1, "mean_absolute_difference_in_changes_between_members_as_percent_of_their_mean_size": 9.0}}}, {"quantity": "the barrier on the lowest free path found, in meV per formula unit", "methods_and_checks": ["DFT, from structures that the learned potential PET-MAD proposed. Each semilocal functional has its own relaxations, and any other method is a single point on those of r²SCAN+rVV10. A barrier is its top over the starting state, so it leaves out the larger climb from any lower structure on the way. On a free path the rows of atoms needn't reverse in step, so its barrier depends on the cell's size. The main method is r²SCAN+rVV10. The other methods have only the saddle that is highest in the main one. Barriers have no measured values. The nearest checks against measurements follow, for r²SCAN+rVV10. The steepest slope of a uniform reversal's energy against its polarisation, in stress-free cells, against alloy films' coercive fields: 4.0 times as large on 9 values (mark 50%). This missed our marks. In clamped AlScN it's 6 times. Films switch by nuclei and moving walls. That slope's relative changes, against those of coercive fields: the changes are 39% off; 12 of 14 go the right way. This met our marks."], "members": [{"member": "n = 0 (Al48N48)", "r²SCAN+rVV10": 95.0, "r²SCAN": 91.4, "PBEsol": 92.5, "LDA": 96.0, "HSE06": 92.0}, {"member": "n = 2 (Al46In2N48)", "r²SCAN+rVV10": 89.5, "r²SCAN": 85.7, "PBEsol": 87.7, "LDA": 91.3, "HSE06": 86.5}, {"member": "n = 4 (Al44In4N48)", "r²SCAN+rVV10": 92.8, "r²SCAN": 88.7, "PBEsol": 90.8, "LDA": 94.7, "HSE06": 88.9}, {"member": "n = 8 (Al40In8N48)", "r²SCAN+rVV10": 93.6, "r²SCAN": 89.9, "PBEsol": 90.7, "LDA": 95.0, "HSE06": 90.3}, {"member": "n = 12 (Al36In12N48)", "r²SCAN+rVV10": 97.2, "r²SCAN": 93.6, "PBEsol": 93.7, "LDA": 98.5, "HSE06": 93.7}, {"member": "n = 16 (Al32In16N48)", "r²SCAN+rVV10": 95.4, "r²SCAN": 89.0, "PBEsol": 93.3, "LDA": 98.7, "HSE06": 87.4}, {"member": "n = 20 (Al28In20N48)", "r²SCAN+rVV10": 95.3, "r²SCAN": 89.1, "PBEsol": 91.5, "LDA": 96.8, "HSE06": 86.8}, {"member": "n = 24 (Al24In24N48)", "r²SCAN+rVV10": 95.4, "r²SCAN": 90.6, "PBEsol": 90.8, "LDA": 95.7, "HSE06": 89.0}], "agreement": {"margin": 2.0, "all methods": {"on_each_member's_sign": {"agree": 8, "disagree": 0}, "on_each_pair's_order": {"agree": 7, "disagree": 3, "too_close_to_tell": 18}}, "r²SCAN against r²SCAN+rVV10": {"on_each_member's_sign": {"agree": 8, "disagree": 0}, "on_each_pair's_order": {"agree": 11, "disagree": 0, "too_close_to_tell": 17}, "mean_difference": -4.53, "mean_absolute_difference_as_percent_of_the_mean_size": 4.8, "mean_absolute_difference_in_changes_between_members_as_percent_of_their_mean_size": 49.9}, "PBEsol against r²SCAN+rVV10": {"on_each_member's_sign": {"agree": 8, "disagree": 0}, "on_each_pair's_order": {"agree": 10, "disagree": 0, "too_close_to_tell": 18}, "mean_difference": -2.9, "mean_absolute_difference_as_percent_of_the_mean_size": 3.1, "mean_absolute_difference_in_changes_between_members_as_percent_of_their_mean_size": 45.7}, "LDA against r²SCAN+rVV10": {"on_each_member's_sign": {"agree": 8, "disagree": 0}, "on_each_pair's_order": {"agree": 12, "disagree": 0, "too_close_to_tell": 16}, "mean_difference": 1.56, "mean_absolute_difference_as_percent_of_the_mean_size": 1.7, "mean_absolute_difference_in_changes_between_members_as_percent_of_their_mean_size": 37.3}, "HSE06 against r²SCAN+rVV10": {"on_each_member's_sign": {"agree": 8, "disagree": 0}, "on_each_pair's_order": {"agree": 8, "disagree": 1, "too_close_to_tell": 19}, "mean_difference": -4.95, "mean_absolute_difference_as_percent_of_the_mean_size": 5.3, "mean_absolute_difference_in_changes_between_members_as_percent_of_their_mean_size": 100.8}}}, {"quantity": "the polarisation that reverses by the layered hexagonal structure, in μC/cm²", "methods_and_checks": ["DFT, from structures that the learned potential PET-MAD proposed. Each semilocal functional has its own relaxations, and any other method is a single point on those of r²SCAN+rVV10. The nearest checks against measurements follow, for r²SCAN+rVV10. The polarisation, against the remanent one of AlScN, AlBN, AlYN, AlGdN, GaScN and ZnMgO films: 7% off on 15 values (mark 10%); the changes are 37% off; 6 of 6 go the right way. This met our marks."], "members": [{"member": "n = 0 (Al48N48)", "r²SCAN+rVV10": 135.0, "r²SCAN": 134.7, "PBEsol": 133.8, "LDA": 136.0}, {"member": "n = 2 (Al46In2N48)", "r²SCAN+rVV10": 133.9, "r²SCAN": 133.6, "PBEsol": 132.9, "LDA": 135.1}, {"member": "n = 4 (Al44In4N48)", "r²SCAN+rVV10": 132.5, "r²SCAN": 132.3, "PBEsol": 131.7, "LDA": 133.9}, {"member": "n = 8 (Al40In8N48)", "r²SCAN+rVV10": 130.4, "r²SCAN": 130.1, "PBEsol": 129.9, "LDA": 132.1}, {"member": "n = 12 (Al36In12N48)", "r²SCAN+rVV10": 127.7, "r²SCAN": 127.3, "PBEsol": 127.4, "LDA": 129.6}, {"member": "n = 16 (Al32In16N48)", "r²SCAN+rVV10": 125.7, "r²SCAN": 125.3, "PBEsol": 125.5, "LDA": 127.8}, {"member": "n = 20 (Al28In20N48)", "r²SCAN+rVV10": 123.4, "r²SCAN": 123.0, "PBEsol": 123.3, "LDA": 125.6}, {"member": "n = 24 (Al24In24N48)", "r²SCAN+rVV10": 120.1, "r²SCAN": 119.7, "PBEsol": 120.2, "LDA": 122.5}], "agreement": {"margin": 0.3, "all methods": {"on_each_member's_sign": {"agree": 8, "disagree": 0}, "on_each_pair's_order": {"agree": 28, "disagree": 0}}, "r²SCAN against r²SCAN+rVV10": {"on_each_member's_sign": {"agree": 8, "disagree": 0}, "on_each_pair's_order": {"agree": 28, "disagree": 0}, "mean_difference": -0.338, "mean_absolute_difference_as_percent_of_the_mean_size": 0.3, "mean_absolute_difference_in_changes_between_members_as_percent_of_their_mean_size": 1.3}, "PBEsol against r²SCAN+rVV10": {"on_each_member's_sign": {"agree": 8, "disagree": 0}, "on_each_pair's_order": {"agree": 28, "disagree": 0}, "mean_difference": -0.5, "mean_absolute_difference_as_percent_of_the_mean_size": 0.4, "mean_absolute_difference_in_changes_between_members_as_percent_of_their_mean_size": 8.7}, "LDA against r²SCAN+rVV10": {"on_each_member's_sign": {"agree": 8, "disagree": 0}, "on_each_pair's_order": {"agree": 28, "disagree": 0}, "mean_difference": 1.74, "mean_absolute_difference_as_percent_of_the_mean_size": 1.4, "mean_absolute_difference_in_changes_between_members_as_percent_of_their_mean_size": 9.5}}}]}